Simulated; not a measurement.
{"formula": "La5AgSe8", "space_group": "I-4", "property": "effective masses", "method": {"name": "r²SCAN+rVV10 without spin–orbit coupling or phonons, as the bare bands' conductivity masses, averaged over each edge's carriers at 300 K", "program": "The DFT code and BoltzTraP2 26.3.1", "known_error": "In our tests against HSE06 with spin–orbit coupling, r²SCAN's mean masses were 8% off for the electrons of 12 semiconductors and 13% off for the holes of nine, which were mostly too light."}, "notes": ["A carrier's mass is the harmonic mean over directions.", "The distance to the next band is the least at one k-point, among the states within 0.1 eV of the edge.", "Coordinates of k are in the reciprocal axes of the conventional cell.", "The remaining notes are on the crystal's structure and ground state.", "r²SCAN+rVV10 puts Cu's and Ag's filled d levels too high, so such a compound's gap is typically 0.6 to 1.1 eV too narrow, and can close."], "structure": {"cell": {"a": 8.982, "c": 9.111}, "sites": [["Ag", "2a", 0, 0, 0], ["La", "2c", 0, 0.5, 0.25], ["La", "8g", 0.1303, 0.251, 0.6317], ["Se", "8g", 0.0684, 0.3176, 0.955], ["Se", "8g", 0.0777, 0.1806, 0.3138]], "relaxed_in": "r²SCAN+rVV10", "starting_structure": "a calculated one from the Materials Project"}, "values": {"electron_mass_mₑ": 0.83, "electron_masses_by_direction_mₑ": {"in the ab plane": 0.68, "along c": 1.4}, "electron_density_of_states_mass_mₑ": 0.81, "effective_density_of_conduction_states_at_300_K_per_cm3": 1.8e+19, "conduction_bottom_at": "Γ", "distance_to_the_next_conduction_band_eV": 0.21, "hole_mass_mₑ": 1.4, "hole_masses_by_direction_mₑ": {"in the ab plane": 0.93, "along c": 27}, "hole_density_of_states_mass_mₑ": 3.1, "effective_density_of_valence_states_at_300_K_per_cm3": 1.4e+20, "valence_top_at": "zone-boundary point k = (0.5, 0.5, 0)", "distance_to_the_next_valence_band_eV": 0.33}, "ground_state": {"method": "r²SCAN+rVV10", "program": "dft", "energy_above_hull_meV_per_atom": 16, "magnetic_order": "none"}, "run_times": {"this_property": ["r²SCAN+rVV10 single point with band energies, 5 runs (14 atoms, 3×3×3 k-mesh): from 17 s (bands at 32 k-points) to 88 s (bands at 320 k-points) on 16 vCPUs (AMD EPYC), summing to 4.5 min.", "BoltzTraP2, band interpolation and Boltzmann transport (14 atoms, 7 bands, 466 irreducible k-points): 9 s on 4 vCPUs (Intel Xeon).", "Together these used 73 vCPU-minutes."]}}